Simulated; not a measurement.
{"formula": "CaIn2As2", "space_group": "P6_3/mmc", "property": "spin–orbit splittings at the band edges", "method": {"name": "r²SCAN with spin–orbit coupling", "program": "dft", "known_error": "In our tests on 11 semiconductors with no atom heavier than tellurium, r²SCAN's split-off energies were typically 5% under the measured ones (in Carrier and Wei, arXiv:cond-mat/0403409), while its gaps are usually too narrow, and its spin splittings have had only one test against measurement (Sakano et al., arXiv:1205.3005)."}, "notes": ["The bands, and so the gap, were made self-consistent with spin–orbit coupling, with no atom moved.", "The crystal has an inversion, which with time reversal keeps every level twofold, so no band's spins are split."], "caution": "The crystal's structure or ground state is in some doubt; see the notes after the results.", "values": {"r²SCAN_gap_without_the_coupling_eV": 0.4, "r²SCAN_gap_with_the_coupling_eV": 0.39, "valence_top_at": "Γ", "conduction_bottom_at": "Γ", "valence_spin_splitting_meV": 0, "valence_spin_splitting_coefficient_α_eV_Å": 0, "conduction_spin_splitting_meV": 0, "conduction_spin_splitting_coefficient_α_eV_Å": 0}, "structure": {"cell": {"a": 4.154, "c": 17.7}, "sites": [["Ca", "2a", 0, 0, 0], ["In", "4f", "1/3", "2/3", 0.1714], ["As", "4f", "1/3", "2/3", 0.6024]], "relaxed_in": "r²SCAN+rVV10", "starting_structure": "a calculated one, made by putting other elements into a structure from the Materials Project or the Crystallography Open Database and relaxing it with the learned potential PET-OMat"}, "ground_state": {"method": "r²SCAN+rVV10", "program": "dft", "energy_above_hull_meV_per_atom": 0, "magnetic_order": "none"}, "notes_on_the_results": {"notes": ["Without the coupling, neither edge is a threefold level that lies clear of the other bands, so no split-off energy is given.", "The remaining notes are on the crystal's structure and ground state.", "In r²SCAN+rVV10, a gap as narrow as this crystal's is often half the real one, or less."]}, "run_times": {"this_property": ["r²SCAN single point, 2 runs (10 atoms): 8 s (72 k-points) and 13 s (243 k-points) on 4 vCPUs (AMD EPYC).", "r²SCAN single point with band energies, 2 runs (10 atoms, 128 k-points): 9 s (bands at 3 k-points) and 20 s (bands at 66 k-points) on 4 vCPUs (AMD EPYC).", "r²SCAN+SOC single point with band energies (10 atoms, 98 k-points, with a search for the band edges over many further k-points): 11 s on 16 vCPUs (AMD EPYC).", "Together these used 6.3 vCPU-minutes."]}}